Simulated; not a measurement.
{"formula": "Mg3Nb2O8", "space_group": "Cmce", "property": "point defect", "of": {"defect": "O vacancy", "site": ["O", "8f", 0, 0.2434, 0.2322]}, "method": {"name": "HSE06 supercell at one k-point, with the atoms held where r²SCAN left them after a search in PBEsol, and corrected for its size", "program": "VASP 6.6.1, with our DFT code for the band gap and the permittivities, and pydefect 0.10.1 for the correction", "known_error": "Seven anion vacancies' levels were 0.5 eV from measured ones on average."}, "notes": ["A charge more negative than −2 would be unusual for this defect, and isn't counted.", "The remaining notes are on the crystal's structure and ground state.", "In a wide-gap oxide of Ti, V, Nb, Ta, Mo or W, the gap in r²SCAN is typically 0 to 15% below the measured edge of absorption, by our tests."], "caution": "Some of these results are doubtful; see the notes after them.", "values": {"host_band_gap_eV": 6.11, "stable_charges": [2, 0, -1], "further_charges_may_be_stable": true, "transition_levels": [{"charges": "+2/0", "above_valence_band_eV": 4.36, "below_conduction_band_eV": 1.75}, {"charges": "0/-1", "above_valence_band_eV": 5.53, "below_conduction_band_eV": 0.58}]}, "structure": {"cell": {"a": 6.124, "b": 11.861, "c": 8.574}, "sites": [["Mg", "4a", 0, 0, 0], ["Mg", "8e", 0.25, 0.1305, 0.25], ["Nb", "8f", 0, 0.1246, 0.6176], ["O", "8f", 0, 0.0012, 0.2423], ["O", "8f", 0, 0.2434, 0.2322], ["O", "16g", 0.2418, 0.1162, 0.4917]], "relaxed_in": "r²SCAN", "starting_structure": "a guess, made by putting other elements into another crystal's structure, and relaxing or resizing it with learned potentials"}, "ground_state": {"method": "r²SCAN", "program": "our DFT code", "energy_above_hull_meV_per_atom": 46, "magnetic_order": "none"}, "notes_on_the_results": {"notes": ["Charges from +2 to −4 were calculated, in a supercell of 78 atoms whose images lie 10.5 Å apart. There, at one mean-value k-point, away from Γ, VASP relaxed 21 defect structures with PBEsol, and then, with r²SCAN, the best at each charge that the defect held. A relaxation stops, often at its first step in the second functional, once it is predicted to gain under 4 meV more in the first or 8 meV in the second, and that gain is counted. One that runs out of steps may have up to 50 meV left. The size correction (after Kumagai and Oba) uses a static permittivity of 8.1 to 9.1 by axis. Of three sites it is on the one that is lowest at a charge of +2, by 2.11 and 2.88 eV in PBEsol. Its other charges were started only there, and on another site its levels may differ.", "VASP then ran HSE06 on eight of the defect's structures and on the perfect cell, with the atoms held. Those are the states that were stable in r²SCAN or might become so, and the hybrid hasn't tested any other charge. The valence-band top is the perfect cell's highest level, moved by r²SCAN's step from its k-point to the true top, and the gap of 6.1 eV is HSE06's by our DFT code.", "The study in r²SCAN has these doubts. At a charge of −3, but for the move of the conduction-band bottom to HSE06's, electrons are bound hardly more deeply than in the perfect crystal, if at all, and may lie on the host. So that charge isn't counted. By this method an electron also traps itself in the perfect crystal, by 0.91 eV, so no more than the rest of its depth binds it to the defect. Whether a charge more negative than −1 is stable isn't known, since that turns on an energy that this method can't give. The hybrid ran only on its structures, so a level beside a charge of −3 isn't settled here either.", "At a charge of −2 it was run only without spin, between two states that have spin. So a lower state there may have been missed, and the level that skips it isn't settled.", "As the Fermi level rises through the gap, the defect's charge seems to go from +2 to 0, then −1, then −3. (+2/0) lies 4.36 eV above the valence-band top and 1.75 eV below the conduction-band bottom. It takes more than one electron at once (negative U), and there the charge +1 lies 0.14 eV higher. (0/−1) lies 5.53 eV above the valence-band top and 0.58 eV below the conduction-band bottom. (−1/−3) isn't settled, and came out 5.93 eV above the valence-band top and 0.18 eV below the conduction-band bottom. It takes more than one electron at once (negative U), and there the charge −2 lies 0.14 eV higher.", "Counting from the valence-band top, the study from r²SCAN's energies, in the same gap, has (+2/+1) at 4.22 eV; (+1/0) unsettled at 4.42 eV; (0/−1) at 5.46 eV; (−1/−3) at 5.97 eV. That study's energy at a charge of +1 isn't plain r²SCAN's, whose self-interaction tends to spread a carrier. The trapped electron's energy is taken from its orbital, as calculated in the same structure without that carrier. Not all of that study's levels are settled.", "At a charge of +2, one O atom nearby moves 3.1 Å, into the empty site (so that the vacancy is then on that atom's site), and then has 1 Nb at 1.87 Å and 2 Mg at 2.05 Å. At a charge of 0, its nearest Nb (at first 1.85 Å away) moves about 0.1 Å outwards, and its 2 nearest Mg (at first 2.04 Å away) move by under 0.05 Å on average. At a charge of −1, with one unpaired electron and 78% of the atoms' spin on one Nb, its nearest Nb (at first 1.85 Å away) moves about 0.05 Å outwards, and its 2 nearest Mg (at first 2.04 Å away) move about 0.05 Å inwards. At a charge of −3, with one unpaired electron and 78% of the atoms' spin on three Nb, its nearest Nb (at first 1.85 Å away) moves about 0.2 Å outwards, and its 2 nearest Mg (at first 2.04 Å away) move by under 0.05 Å on average.", "With self-interaction taken out, the study in r²SCAN traps an electron 1.89 eV from the conduction-band bottom, at a charge of +1. Methods can differ by half an eV or more on such a carrier, even on one structure.", "That near the conduction-band bottom, and at so high a charge, (−1/−3) may not lie in the gap at all, given the error of the correction for the cell's size. At a charge of −3 the defect has more electrons than its kind usually holds. The extra electrons may be trapped on the host's atoms beside it, and no run shows whether they would be lower if trapped far away.", "At a charge of +2 the vacancy has moved from the site that is named to a neighbouring one, which may be of another kind. Only the nearest neighbours are listed, so longer bonds may be left out.", "In the study in r²SCAN, the last electron at a charge of −1 is bound hardly more deeply, if at all, than one that traps itself in the perfect crystal, which gains 0.91 eV with its self-interaction avoided. So it may belong or pass to the host, and that charge may not be stable. In such a compound of Nb, HSE06's gap may be too wide as well as too narrow, and the levels' depths err with it."]}, "run_times": {"this_property": ["Our DFT code, r²SCAN single point (26 atoms, 45 k-points): 11 s on 4 vCPUs (Intel Xeon).", "Our DFT code, HSE06 single point with band energies (26 atoms, 3×3×3 k-mesh, bands at 4 k-points): 2.0 min on 16 vCPUs (Intel Xeon).", "Our DFT code, r²SCAN single point with band energies (26 atoms, 90 k-points, bands at 4 k-points): 23 s on 4 vCPUs (Intel Xeon).", "Our DFT code, r²SCAN DFPT Γ-point phonons, permittivity and Born charges with their ground state (26 atoms, 45 k-points, further k-points of its own for the field's response): 55 s on 16 vCPUs (AMD EPYC).", "pydefect, finite-size charge corrections, 34 runs: 2 to 4 s each on 4 vCPUs, summing to 86 s.", "Its runs, timed or not, include those on the perfect crystal, and the semilocal search for the defect's structures."]}}